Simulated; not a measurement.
{"formula": "La2SbTe", "space_group": "P4/mmm", "property": "barrier to an atom's migration", "of": {"atom": "La", "mechanism": "vacancy", "path": "the easiest"}, "method": {"name": "r²SCAN+rVV10 in a supercell, on paths from nudged elastic bands in the learned potential PET-MAD", "program": "The DFT code, with UPET 0.3.1 and ASE 3.30 for the paths", "known_error": ""}, "notes": ["The barrier is the least energy, above the lowest form of one isolated vacancy, at which the hops that were found join into an endless path. The energy to make the vacancy, its binding to other defects, and zero-point motion are left out.", "The supercell has 64 atoms and repeats every 13.0 Å, with the crystal's lattice held. The vacancy is neutral, since the crystal is a metal.", "The potential's own figures and the size corrections come from structures that the learned potential PET-MAD relaxed and DFT didn't. The potential was trained on r²SCAN.", "Each energy has its own size correction, for the strain between the defect and its periodic copies, which the potential finds in a cell of 320 atoms.", "An element's sites are numbered in the order in which the structure lists them.", "The search follows a limited number of forms and hops, and can miss a lower path.", "Fixed settings of the search for hops, unless a run says otherwise: BFGS relaxes the defect's forms to 0.015 eV/Å or for 150 steps, whichever comes first. Each hop is first relaxed halfway along, in up to 5 of the roomiest ways past the atoms in between. Only hops that may bear on a barrier, and a few more, get a band, by one of those ways. Another way gets one only if its middle lies below that band's top, so a lower way can be missed. A band starts with 5 to 9 images between its ends, and has springs of 1 eV/Å² and the improved tangent. FIRE moves it to 0.3 eV/Å or for 25 steps, and then, with its top image climbing and looser limits for the others, to 0.04 eV/Å or for 80 steps. A band that passes a resting place is split there. A top image that hasn't settled is then moved on its own, by BFGS. A hop is given up if its ends relax to other places, if over 0.12 eV/Å is left on its top image, or if an atom jumps over 2.2 Å between images. In a larger cell BFGS relaxes each form and saddle to 0.01 eV/Å or for 110 steps, with a saddle kept from moving along its unstable mode, or along its band if none is found. It counts as lost there if its fastest atom's distance to one of its 4 nearest neighbours changes by over 0.3 Å. Any band still running 120 minutes into the search is stopped, and so is any relaxation at 180 minutes.", "Fixed settings of the denser bands in PET-MAD: up to 12 hops that still have no saddle, and may decide the easiest path or the barrier that was asked for, get such bands from two starts, and keep the lower. Those have 7 to 35 images between their ends, whatever number the run has set, and springs of 5 eV/Å². FIRE moves them whole for up to 250 steps, and only then do their top images climb, by BFGS. They are given up 220 minutes into the search, and in this potential the search's other two limits on time are 180 minutes longer than usual.", "Fixed settings of DFT's correction of a hop: it takes up to 10 quasi-Newton steps, which start from the potential's force constants and move no atom over 0.2 Å. They end once the next is predicted to change the energy by under 0.02 eV, or 0.06 after the last that is allowed, and that change is added. A saddle whose first forces reach 0.15 eV/Å (rms) is also tested by a step off it, if any step is left.", "The values leave out spin–orbit coupling."], "structure": {"cell": {"a": 4.592, "c": 6.488}, "sites": [["La", "1a", 0, 0, 0], ["La", "1d", 0.5, 0.5, 0.5], ["Sb", "1b", 0, 0, 0.5], ["Te", "1c", 0.5, 0.5, 0]], "relaxed_in": "r²SCAN+rVV10", "starting_structure": "a calculated one from the Alexandria database"}, "values": {"barrier_eV": 2.38, "path_crosses_the_crystal": "in the ab plane", "hops_calculated_in_DFT": [{"between": "La1 and La1", "length_Å": 4.59, "direction": "along a", "saddle_above_the_lowest_form_eV": 2.38}], "neighbours_of_the_moving_atom": {"at_the_limiting_saddle": "2 Te at 2.96 Å and 4 Sb at 3.62 to 3.83 Å", "nearest_other_atom_there": "La at 3.98 Å", "nearest_Te_there_had_they_not_moved": "2.30 Å", "nearest_Te_when_it_is_on_its_lattice_site": "4 at 3.25 Å"}, "size_correction_in_the_barrier_eV": -0.12, "by_the_learned_potential_alone": {"barrier_eV": 2.28, "energies_along_the_limiting_hop_without_size_correction_eV": [0.0, 0.18, 0.78, 1.53, 2.17, 2.41, 2.13, 1.48, 0.75, 0.18, 0.0], "limiting_hop_bows_by_Å": 0.1}}, "ground_state": {"method": "r²SCAN+rVV10", "program": "dft", "energy_above_hull_meV_per_atom": 0, "magnetic_order": "none"}, "notes_on_the_results": {"notes": ["As the potential relaxes it, without DFT, the vacancy is lowest at La1. It is 0.75 eV higher at La2.", "On the potential's vacancy and saddle, r²SCAN+rVV10 found forces of 0.10 eV/Å (rms). Relaxing them in r²SCAN+rVV10 moved atoms by up to 0.07 Å. That took 1 step for the vacancy and 1 step for the saddle.", "Of 7 candidate hops, the potential has a finished band for 3. The search dropped 4 of the 7 beforehand, for lying over about 5 eV halfway or for sliding to another resting place. With no correction for the cell's size, it has the limiting hop's top at 2.41 eV. The lowest hops that this calculation left to the potential are one from La1 to La2, of 4.59 Å along ⟨111⟩, with its top at 3.09 eV; one from La2 to La2, of 4.59 Å along a, at 3.75 eV.", "Joining hops into one network in all three directions takes 3.00 eV, by a calculation that rests partly on structures which only the potential relaxed.", "In the supercell the potential has 2.41 eV for the saddle that limits its own easiest path, and on the same structures, with no atom moved, a second potential, PET-OMat, has 2.36 eV."]}, "run_times": {"this_property": ["The learned potential PET-MAD, relaxations and nudged elastic bands for a vacancy's hops, then single points of the smaller cell in PET-OMat (63 atoms, at least 3 paths, minima and saddles relaxed again with 319 atoms): 1.7 min on 16 vCPUs (AMD EPYC).", "The learned potential PET-MAD, finite-difference Hessian to precondition DFT's steps, 2 runs (63 atoms): 42 to 47 s each on 4 vCPUs (AMD EPYC).", "r²SCAN+rVV10 single point, 4 runs (63 atoms, 32 k-points): 38 s to 1.9 min each on 16 vCPUs (AMD EPYC), summing to 4.9 min.", "Together these used 1.9 vCPU-hours."]}}